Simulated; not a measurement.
{"formula": "ScRh3Si7", "space_group": "R-3c", "property": "vacancy", "of": {"defect": "Sc vacancy", "charge": 0}, "method": {"name": "r²SCAN supercell, relaxed in a fixed cell", "program": "dft", "known_error": "In 25 pure metals the vacancy's energy was 0.3 eV from the measured one on average and up to 1.1 eV off; no alloy or metallic compound was checked, and of magnetic compounds only two oxides, whose O vacancies were 0.3 and 0.9 eV too high."}, "values": {"formation_energy_with_its_atom_put_in_its_element_eV": null, "element_as": null, "change_of_net_moment_muB": null}, "structure": {"cell": {"a": 7.528, "c": 19.627}, "sites": [["Sc", "6b", 0, 0, 0], ["Rh", "18e", 0.3227, 0, 0.25], ["Si", "6a", 0, 0, 0.25], ["Si", "36f", 0.0115, 0.2016, 0.1366]], "relaxed_in": "r²SCAN", "starting_structure": "a measured one from the Crystallography Open Database"}, "ground_state": {"method": "r²SCAN", "program": "dft", "energy_above_hull_meV_per_atom": 2, "magnetic_order": "none"}, "notes_on_the_results": {"notes": ["Its energy isn't settled. It seems to shift the Fermi level of so small a supercell, which can make its energy far too high. In a supercell of 88 atoms that repeats every 10.9 Å, the calculation gave 3.10 eV for the vacancy, against hcp Sc (space group P6_3/mmc, ferromagnetic in r²SCAN, unlike the real metal; the moments lower that metal by about 40 meV per Sc atom). A lone vacancy's energy in this crystal may be very different, so nothing here counts as a value. A learned potential (PET-OMat) gave DFT its first guess."]}, "run_times": {"this_property": ["The learned potential PET-OMat, relaxations of a supercell with a vacancy (87 atoms, 1 defect position): 41 s on 16 vCPUs (Intel Xeon).", "r²SCAN relaxation in a fixed cell, 2 runs (3×3×3 k-mesh): 40 s (88 atoms, 4 steps) and 53 s (87 atoms, 5 steps) on 16 vCPUs (Intel Xeon).", "r²SCAN single point, 5 runs: from 11 s (22 atoms, 448 k-points) to 1.8 min (87 atoms, 112 k-points) on 16 vCPUs, summing to 4.0 min.", "r²SCAN single point (22 atoms, 108 k-points): 14 s on 4 vCPUs (Intel Xeon).", "Together these used 1.7 vCPU-hours.", "Its runs, timed or not, include those on the perfect crystal, but not any shared ones behind its element's energy."]}}